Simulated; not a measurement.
{"formula": "FeRh4Pt", "space_group": "P4/mmm", "property": "relaxed structure and formation energy", "method": {"name": "r²SCAN", "program": "dft", "known_error": "On magnetic metals in our tests, it missed measured formation enthalpies by 0.08 eV per atom and volumes by 2% on average. Its competing phases and elements may have used any of our builds. Put on one zero, their energies agreed within 0.13 meV per atom in nine of ten, but about one magnetic run in fifty ended in another state."}, "notes": ["A learned potential took the relaxation's first steps, and DFT finished it. No distortion of lower symmetry was looked for, except any that an order of spins or orbitals brings, so the crystal may be unstable against one.", "The values with spin–orbit coupling rest on a further run, with no atom moved and the spins started along c. All the others leave it out.", "The hull is built from a list of measured and predicted phases of these elements, in the same method. Most of those were relaxed by a learned potential and then loosely by DFT, which in a few left the potential's cell as it was.", "In our tests the cohesive energies of 22 transition metals missed by 0.4 eV per atom on average, and a compound carries its elements' errors in proportion.", "The states at the Fermi level are averaged over about 0.1 eV.", "A label such as Rh1 counts that element's sites, in the structure's order.", "The formation energy is relative to ferromagnetic bcc Fe, fcc Rh and fcc Pt.", "Our list of phases has no other structure of this formula, so none was compared.", "r²SCAN puts the magnetic metals Cr, Fe and Co too low in energy beside many of their compounds, so one that has been made can seem unstable, most of all where that element is among its competing phases. In our tests, the formation energies of CoSb, Co₂P, Zr₂Co, HfCo₂, FeGe, FeSi and Cr₃Si lay about 0.1 to 0.2 eV per atom above measured ones, but those of Pt's alloys with Cr or Fe (CrPt₃, FePt, FePt₃ and Fe₃Pt) lay about as far below.", "r²SCAN can give a metal moments that are too large, or that the real one lacks, and can choose the wrong order."], "structure": {"cell": {"a": 2.715, "c": 11.22}, "sites": [["Fe", "1a", 0, 0, 0], ["Rh", "2g", 0, 0, 0.3246], ["Rh", "2h", 0.5, 0.5, 0.1559], ["Pt", "1d", 0.5, 0.5, 0.5]], "relaxed_in": "r²SCAN", "before_relaxation": {"source": "a calculated one from the Alexandria database", "space_group": "P4/mmm", "cell": {"a": 2.726, "c": 11.375}, "sites": [["Fe", "1a", 0, 0, 0], ["Rh", "2g", 0, 0, 0.3246], ["Rh", "2h", 0.5, 0.5, 0.1561], ["Pt", "1d", 0.5, 0.5, 0.5]]}}, "values": {"formation_energy_eV_per_atom": -0.048, "energy_above_hull_meV_per_atom": 92, "cohesive_energy_eV_per_atom": 5.4, "band_gap_eV": 0.0, "states_at_fermi_level_per_eV_per_atom": 1.06, "unenhanced_sommerfeld_coefficient_mJ_per_K2_per_mol_of_atoms": 2.5, "density_g_per_cm3": 13.31, "volume_Å3_per_atom": 13.78, "magnetic_order": "antiferromagnetic", "kind_of_order_is_decided_in_this_method": true, "net_moment_μB_per_formula_unit": 0.0, "formation_energy_with_spin_orbit_eV_per_atom": -0.048, "band_gap_with_spin_orbit_eV": 0.0, "states_at_fermi_level_with_spin_orbit_per_eV_per_atom": 1.1, "dimensions_of_bonding": 3, "is_polar": false, "nearest_neighbours_Å": {"Fe–Rh": 2.6, "Rh–Rh": 2.7, "Pt–Pt": 2.71}, "neighbours": {"Fe": "8 Rh at 2.60 Å and 4 Fe at 2.71 Å [cuboctahedron]", "Rh1": "8 Rh (4 at 2.70 and 4 at 2.71 Å) and 4 Pt at 2.75 Å [cuboctahedron]", "Rh2": "4 Fe at 2.60 Å and 8 Rh (4 at 2.70 and 4 at 2.71 Å) [cuboctahedron]", "Pt": "4 Pt at 2.71 Å and 8 Rh at 2.75 Å [cuboctahedron]"}, "lowest_mixture_of_other_formulas": [{"formula": "FeRh2Pt", "space_group": "P4/mmm", "share_of_atoms": 0.667, "formation_energy_eV_per_atom": -0.21, "structure_is_from": "OQMD"}, {"formula": "Rh", "share_of_atoms": 0.333}], "energy_above_that_mixture_meV_per_atom": 92}, "run_times": {"relaxation_and_ground_state": ["The learned potential PET-OMat, first guess at the structure, which DFT may not use (6 atoms): 8 s on 4 vCPUs (AMD EPYC).", "r²SCAN single point, 2 runs (6 atoms, spin-polarised): 32 s (392 k-points, light settings) and 51 s (98 k-points) on 4 vCPUs (Intel Xeon).", "r²SCAN relaxation, 4 runs (spin-polarised): from 13 s (6 atoms, 484 k-points, 6 steps) to 58 s (24 atoms, 120 k-points, 5 steps) on 16 vCPUs (AMD EPYC), summing to 1.7 min.", "r²SCAN single point, 11 runs: from 7 s (6 atoms, 392 k-points, light settings) to 24 s (12 atoms, 200 k-points, spin-polarised, light settings) on 4 vCPUs, summing to 3.0 min.", "r²SCAN single point, 4 runs (spin-polarised): from 17 s (12 atoms, 675 k-points) to 42 s (24 atoms, 128 k-points, light settings) on 16 vCPUs, summing to 99 s.", "r²SCAN single point with band energies (12 atoms, 675 k-points, bands at 119 k-points, spin-polarised): 27 s on 16 vCPUs (AMD EPYC).", "r²SCAN single point with density of states (12 atoms, 144 k-points, 1,152-point k-mesh for the density of states, spin-polarised): 15 s on 16 vCPUs (AMD EPYC).", "r²SCAN+SOC single point with density of states (12 atoms, 144 k-points, 1,152-point k-mesh for the density of states): 54 s on 16 vCPUs (Intel Xeon).", "Together these used 97 vCPU-minutes."]}}